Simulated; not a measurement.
{"formula": "Ba2NH", "space_group": "R-3m", "property": "point defect", "of": {"defect": "H vacancy"}, "method": {"name": "HSE06 supercell at one k-point, with the atoms held where r²SCAN left them after a search in PBEsol, and corrected for its size", "program": "VASP 6.6.1, with our DFT code for the band gap and the permittivities, and pydefect 0.10.1 for the correction", "known_error": "Seven anion vacancies' levels were 0.5 eV from measured ones on average."}, "notes": ["Charges from +1 to −1 were calculated, in a supercell of 48 atoms whose images lie 10.8 Å apart. There, at one mean-value k-point, away from Γ, VASP relaxed five defect structures with PBEsol, and then, with r²SCAN, the best at each charge that the defect held. A relaxation stops, often at its first step in the second functional, once it is predicted to gain under 4 meV more in the first or 8 meV in the second, and that gain is counted. One that runs out of steps may have up to 50 meV left. The size correction (after Kumagai and Oba) uses a static permittivity of 15 to 105 by axis.", "The remaining notes are on the crystal's structure and ground state.", "A real form can lie above another if it is made at high pressure or temperature. DFT can also misrank two forms, as r²SCAN puts rutile above anatase, and hcp Co above bcc.", "The gap in r²SCAN is typically 20 to 30% too narrow, by our tests."], "caution": "Some of these results are doubtful; see the notes after them.", "structure": {"cell": {"a": 4.008, "c": 20.714}, "sites": [["Ba", "6c", 0, 0, 0.2609], ["N", "3a", 0, 0, 0], ["H", "3b", 0, 0, 0.5]], "relaxed_in": "r²SCAN", "starting_structure": "a measured one from the Crystallography Open Database"}, "values": {"host_band_gap_eV": 1.98, "stable_charges": [1, 0], "transition_levels": [{"charges": "+1/0", "above_valence_band_eV": null, "below_conduction_band_eV": null}]}, "ground_state": {"method": "r²SCAN", "program": "our DFT code", "energy_above_hull_meV_per_atom": 13, "magnetic_order": "none"}, "notes_on_the_results": {"notes": ["VASP then ran HSE06 on two of the defect's structures and on the perfect cell, with the atoms held. Those are the states that were stable in r²SCAN or might become so, and the hybrid hasn't tested any other charge. The valence-band top is the perfect cell's highest level, moved by r²SCAN's step from its k-point to the true top, and the gap of 2.0 eV is HSE06's by our DFT code.", "A carrier that is widely spread in r²SCAN isn't shown to be localised in the hybrid. In so small a cell its exchange with itself and the size correction then make its level too deep, so that isn't settled.", "As the Fermi level rises through the gap, the defect's charge goes from +1 to 0. (+1/0) isn't settled, and came out 1.23 eV above the valence-band top and 0.75 eV below the conduction-band bottom. No negative state was found to be stable in the gap.", "Counting from the valence-band top, the study from r²SCAN's energies, in the same gap, has (+1/0) shallow, under 0.01 eV from the conduction-band bottom by a hydrogen-like model.", "At a charge of +1, its 6 nearest Ba (at first 3.03 Å away) move about 0.1 Å outwards. At a charge of 0, with one unpaired electron and 70% of the atoms' spin on six Ba and two N, its 6 nearest Ba (at first 3.03 Å away) move about 0.05 Å outwards.", "The remaining notes are on the crystal's structure and ground state.", "The crystal lies 13 meV per atom above another structure of this formula, one from OQMD in space group P-3m1."]}, "run_times": {"this_property": ["Our DFT code, r²SCAN single point, 2 runs (4 atoms): 6 s (108 k-points) and 7 s (400 k-points) on 4 vCPUs (AMD EPYC).", "Our DFT code, HSE06 single point with band energies (4 atoms, 196 k-points, bands at 5 k-points): 43 s on 16 vCPUs (AMD EPYC).", "Our DFT code, r²SCAN single point with band energies (4 atoms, 196 k-points, bands at 4 k-points): 6 s on 4 vCPUs (AMD EPYC).", "Our DFT code, r²SCAN DFPT Γ-point phonons, permittivity and Born charges with their ground state (4 atoms, 196 k-points, further k-points of its own for the field's response): 27 s on 4 vCPUs (AMD EPYC).", "Our DFT code, r²SCAN DFPT Γ-point phonons with their ground state (4 atoms, 784 k-points): 12 s on 16 vCPUs (AMD EPYC).", "pydefect, finite-size charge corrections, 5 runs: 2 to 4 s each on 4 vCPUs, summing to 16 s.", "Its runs, timed or not, include those on the perfect crystal, and the semilocal search for the defect's structures."]}}